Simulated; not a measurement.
{"property": "how strain changes a point defect's energies", "host": "B20 CoSi", "formula": "CoSi", "defect": "P on a site of Si", "symbol": "P_Si", "method": "Plane-wave PAW DFT, in a supercell of 128 sites with 4×4×4 k-points, Methfessel–Paxton smearing of 0.2 eV and the defect's own symmetry, at 0 K and without vibrations, dispersion or spin–orbit coupling. It started on that site and was rattled and relaxed, and no other site was searched. PBEsol relaxed the atoms to 0.005 eV/Å without strain, and to 0.01 at each strain of the series. r²SCAN and RPBE each moved the atoms again, without strain. Each method has its own lattice and elastic constants, and its cutoff's middle is 390 eV in PBEsol, 570 eV in r²SCAN and 390 eV in RPBE. Each relaxed cell was searched for lower electronic states of that symmetry. A strained one starts from the unstrained structure and magnetic order, so another form may come lower under strain. Dipoles come from the stress less the perfect supercell's, averaged over the defect's own symmetry.", "known_error": "On about 4×4×4 k-points the main method (PBEsol, or RPBE in Fe, Co and Ni) missed 63 measured volumes of solutes and vacancies in elemental metals by just over 25% of their mean size on average, with every clear sign right, which narrowly fails a mark that was set beforehand. It was worst in iron and for both vacancies that were checked, whose contractions came out about twice the measured ones. No compound was checked. The series' departures from straight lines depend on the k-mesh, and are unsure.", "definitions": "Strain and stress are positive in tension. The conventional cell's a lies along x and its b in the plane of x and y, and tensors are listed as xx, yy, zz, yz, xz and xy. The elastic dipole is minus the formation energy's slope in the strain, with the atoms' chemical potentials fixed. The relaxation volume is that energy's slope in the pressure, where 1 Å³ is 6.24 meV/GPa. It's the crystal's change of volume at a fixed number of sites. An atom's listed neighbours are only its nearest, and may leave out bonds that are over about a tenth longer. Under biaxial strain the crystal is a film on the named plane with a free face, and under uniaxial stress a bar along the named direction with free sides, both by linear elasticity.", "notes": ["In r²SCAN the program doubted the state or energy of the defect (carriers_across_gap).", "At some strains the program doubted the state or energy of the defect (carriers_across_gap)."], "host_crystal": {"space_group": "P2_13", "a_b_c_Å": {"PBEsol": [4.385, 4.385, 4.385], "r²SCAN": [4.382, 4.382, 4.382], "RPBE": [4.458, 4.458, 4.458]}, "volume_per_atom_Å3": {"PBEsol": 10.54, "r²SCAN": 10.52, "RPBE": 11.08}, "bulk_modulus_GPa": {"PBEsol": 241, "r²SCAN": 246, "RPBE": 208}, "elastic_constants_in_PBEsol_GPa": {"C11": 406, "C12": 159, "C44": 131}}, "structure_in_PBEsol": {"point_group_within_0.04_Å": "3", "in_words": "One P has 7 Co at 2.25 to 2.37 Å, and lies on a site of Si, which in the perfect crystal has 7 neighbours at a mean 2.35 Å.", "nearest_atoms_Å": ["P 0.00 0.00 0.00", "Co 1.30 1.30 1.30", "Co -2.10 0.06 -0.84", "Co 0.06 -0.84 -2.10", "Co -0.84 -2.10 0.06", "Co -0.84 2.21 0.05", "Co 0.05 -0.84 2.21", "Co 2.21 0.05 -0.84"]}, "Bader_charges_and_volumes_in_PBEsol": "P -0.30 e and 11.9 Å³; the perfect host's Co -0.54 e and 11.1 Å³; the perfect host's Si +0.54 e and 10.0 Å³", "elastic_dipole_eV": {"PBEsol": [-1.2, -1.2, -1.2, -0.7, -0.7, -0.7], "r²SCAN": [-1.0, -1.0, -1.0, -0.8, -0.8, -0.8], "RPBE": [-0.9, -0.9, -0.9, -0.7, -0.7, -0.7]}, "relaxation_volume_Å3": {"PBEsol": -0.8, "r²SCAN": -0.6, "RPBE": -0.7}, "slopes_of_the_formation_energy": {"meV_per_%_of_biaxial_strain": {"(0 0 1)": {"PBEsol": 15, "r²SCAN": 12, "RPBE": 11}}, "meV_per_%_of_strain_under_uniaxial_stress": {"[1 0 0]": {"PBEsol": 5, "r²SCAN": 4, "RPBE": 4}}}, "agreement_of_the_methods": "Each of the defect's volumes and slopes has 3 methods. Of the 2 that aren't close to zero, they agree on every sign, and their range is a median 23% of the largest size.", "series_in_PBEsol": {"hydrostatic_pressure": {"volume_change_%": [-1.5, 0.0, 1.5], "pressure_GPa": [3.76, 0.0, -3.48], "defect": {"change_in_formation_energy_meV": [-19, 0, 18], "mean_distance_from_P_to_its_7_nearest_Co_Å": [2.295, 2.306, 2.318]}}, "biaxial_strain_on_(0 0 1)": {"strain_%": [-2.0, -1.0, 0.0, 1.0, 2.0], "stress_GPa": [-9.63, -4.6, 0.0, 4.21, 8.05], "volume_change_per_unit_strain": 1.22, "defect": {"change_in_formation_energy_meV": [-42, -18, 0, 12, 17], "mean_distance_from_P_to_its_7_nearest_Co_Å": [2.289, 2.298, 2.306, 2.316, 2.325]}}, "uniaxial_stress_along_[1 0 0]": {"strain_%": [-1.0, 0.0, 1.0], "stress_GPa": [-3.31, 0.0, 3.02], "volume_change_per_unit_strain": 0.44, "defect": {"change_in_formation_energy_meV": [-7, 0, 4], "mean_distance_from_P_to_its_7_nearest_Co_Å": [2.303, 2.306, 2.31]}}}, "run_times": ["PBEsol relaxation, in the DFT code (128 atoms): 20 s on 32 vCPUs (AMD EPYC).", "PBEsol relaxation and search for lower states of the perfect supercell, in the DFT code (128 atoms): 75 s on 32 vCPUs (AMD EPYC).", "PBEsol relaxation and search for lower states, in the DFT code (128 atoms): 171 s on 32 vCPUs (AMD EPYC).", "PBEsol relaxations and searches for lower states under strain of the perfect supercell, in the DFT code, 3 runs (128 atoms): 165 to 366 s each on 32 vCPUs (AMD EPYC).", "PBEsol relaxations and searches for lower states under strain, in the DFT code, 3 runs (128 atoms): 432 to 1,868 s each on 32 vCPUs (AMD EPYC).", "r²SCAN relaxation and search for lower states of the perfect supercell, in the DFT code (128 atoms): 139 s on 32 vCPUs (AMD EPYC).", "r²SCAN relaxation and search for lower states, in the DFT code (128 atoms): 879 s on 32 vCPUs (Intel Xeon).", "RPBE relaxation and search for lower states of the perfect supercell, in the DFT code (128 atoms): 73 s on 32 vCPUs (AMD EPYC).", "RPBE relaxation and search for lower states, in the DFT code (128 atoms): 279 s on 32 vCPUs (AMD EPYC)."]}